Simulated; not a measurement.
{"formula": "ScZr5Al3", "space_group": "P6_3/mcm", "property": "plasma frequency and Fermi velocity", "method": {"name": "r²SCAN", "program": "The DFT code and BoltzTraP2 26.3.1", "known_error": "In our tests on 28 metals, its plasma frequencies missed the measured ones by 13% in the median and were mostly too high, most of all in the magnets Fe and FeSn, at 1.7 and 2.6 times the measured."}, "notes": ["BoltzTraP2 interpolated the bands from 360 irreducible k-points. The sums over the Fermi surface are at 300 K, without spin–orbit coupling. The plasma frequency is Drude's, unscreened. All electrons are taken to have one mean free path λ, which isn't calculated. Correlations that make electrons heavier are left out.", "These are the figures of the magnetic order that is given, and can change much with that order.", "The remaining notes are on the crystal's structure and ground state.", "r²SCAN can give a metal moments that are too large, or that the real one lacks, and can choose the wrong order."], "values": {"plasma_frequency_eV": 3.14, "rms_fermi_velocity_1e5_m_per_s": 3.32, "resistivity_times_mean_free_path_1e-16_ohm_m2": 17.4, "lowest_plasma_frequency_eV": 2.48, "highest_plasma_frequency_eV": 4.16, "resistivity_times_mean_free_path_along_best_axis_1e-16_ohm_m2": 10.1, "resistivity_times_mean_free_path_along_worst_axis_1e-16_ohm_m2": 27.2, "spin_polarisation_of_current_percent": -4}, "structure": {"cell": {"a": 8.496, "c": 5.943}, "sites": [["Sc", "2b", 0, 0, 0], ["Zr", "4d", "1/3", "2/3", 0], ["Zr", "6g", 0.3313, 0, 0.25], ["Al", "6g", 0.6626, 0, 0.25]], "relaxed_in": "r²SCAN", "starting_structure": "a calculated one from the Alexandria database"}, "ground_state": {"method": "r²SCAN", "program": "dft", "energy_above_hull_meV_per_atom": 18, "magnetic_order": "ferromagnetic"}, "notes_on_the_results": {"notes": ["The plasma frequency is 2.48 eV in the ab plane and 4.16 along c, with a root mean square of 3.14.", "The resistivity times λ is 27.2 × 10⁻¹⁶ Ω m² in the ab plane and 10.1 along c, with a harmonic mean of 17.4.", "The mean plasma frequency is 2.18 eV for the majority spin and 2.26 eV for the minority spin, which add in squares. In these sums the two spins have 0.39 and 0.32 states per eV and atom, with root-mean-square velocities of 3.10 and 3.58 × 10⁵ m/s. With one relaxation time, the current's spin polarisation is 4%, in favour of the minority spin."]}, "run_times": {"this_property": ["r²SCAN single point with band energies, 7 runs (18 atoms, 432 k-points, spin-polarised): from 31 s (bands at 35 k-points) to 82 s (bands at 320 k-points) on 16 vCPUs (AMD EPYC), summing to 7.1 min.", "BoltzTraP2, band interpolation and Boltzmann transport, 4 runs (18 atoms): from 4 s (24 bands, 35 irreducible k-points) to 6 s (24 bands, 360 irreducible k-points) on 4 vCPUs (AMD EPYC), summing to 20 s.", "Together these used 1.9 vCPU-hours."]}}